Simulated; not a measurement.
{"formula": "RbBrCl4", "space_group": "P-1", "property": "spin–orbit splittings at the band edges", "method": {"name": "r²SCAN with spin–orbit coupling", "program": "dft", "known_error": "In our tests on 11 semiconductors with no atom heavier than tellurium, r²SCAN's split-off energies were typically 5% under the measured ones (in Carrier and Wei, arXiv:cond-mat/0403409), while its gaps are usually too narrow, and its spin splittings have had only one test against measurement (Sakano et al., arXiv:1205.3005)."}, "notes": ["The bands, and so the gap, were made self-consistent with spin–orbit coupling, with no atom moved.", "The crystal has an inversion, which with time reversal keeps every level twofold, so no band's spins are split.", "Coordinates of k are in the reciprocal axes of the conventional cell.", "The remaining notes are on the crystal's structure and ground state.", "The gap of a halide in r²SCAN+rVV10 is typically 25 to 35% too narrow, by our tests."], "caution": "The crystal's structure or ground state is in some doubt; see the notes after the results.", "values": {"r²SCAN_gap_without_the_coupling_eV": 2.16, "r²SCAN_gap_with_the_coupling_eV": 2.13, "valence_top_at": "near k = (0.21, −0.38, 0.17)", "conduction_bottom_at": "near k = (0.46, 0.5, 0.58)", "valence_spin_splitting_meV": 0, "valence_spin_splitting_coefficient_α_eV_Å": 0, "conduction_spin_splitting_meV": 0, "conduction_spin_splitting_coefficient_α_eV_Å": 0}, "structure": {"cell": {"a": 5.731, "b": 7.871, "c": 9.378, "alpha": 62.98, "beta": 80.16, "gamma": 87.53}, "sites": [["Rb", "2i", 0.1906, 0.4426, 0.2244], ["Br", "2i", 0.2874, 0.0186, 0.8635], ["Cl", "2i", -0.0458, 0.187, 0.6725], ["Cl", "2i", 0.2872, 0.6458, 0.4778], ["Cl", "2i", 0.2882, 0.7388, 0.8227], ["Cl", "2i", 0.2896, 0.3003, 0.8997]], "relaxed_in": "r²SCAN+rVV10", "starting_structure": "a calculated one from the Alexandria database"}, "ground_state": {"method": "r²SCAN+rVV10", "program": "dft", "energy_above_hull_meV_per_atom": 22, "magnetic_order": "none"}, "notes_on_the_results": {"notes": ["Without the coupling, neither edge is a threefold level that lies clear of the other bands, so no split-off energy is given.", "The remaining notes are on the crystal's structure and ground state.", "The crystal's relaxation moved far from the starting structure."]}, "run_times": {"this_property": ["r²SCAN single point (12 atoms, 30 k-points): 13 s on 4 vCPUs (Intel Xeon).", "r²SCAN single point (12 atoms, 112 k-points): 5 s on 16 vCPUs (AMD EPYC).", "r²SCAN single point with band energies, 2 runs (12 atoms, 30 k-points): 5 s (bands at 38 k-points) and 11 s (bands at 114 k-points) on 16 vCPUs.", "r²SCAN+SOC single point with band energies (12 atoms, 30 k-points, with a search for the band edges over many further k-points): 16 s on 16 vCPUs (Intel Xeon).", "Together these used 11 vCPU-minutes."]}}